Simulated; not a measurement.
{"formula": "TaPt3Cu", "space_group": "C2/c", "property": "optical response and colour of a metal", "method": {"name": "r²SCAN", "program": "dft", "known_error": "In our tests on 21 metals, its reflectance near 633 nm missed the measured one by 4 percentage points in the median, but by 19 to 28 in copper, TiN and AuAl₂, and in an earlier test by 38 in VN."}, "notes": ["The spectrum is that of independent particles, without local fields or spin–orbit coupling. The free electrons' damping isn't calculated, but taken as 0.1 eV. The transitions between bands are smeared by 0.1 eV, and their lifetimes, which would smooth peaks and dips, are left out.", "A reflectance is a flat surface's at normal incidence, and the colour is that of its mirror reflection in daylight. They and ε are means over polarisations. The film is free-standing and has that mean ε, and the sunlight is AM1.5G. The sphere is far smaller than the wavelength, and a value for a range is a mean over photon energy. The dip is the lowest clear local minimum from 390 to 750 nm, and its place is only rough.", "r²SCAN puts the filled d bands of Cu too high, so any transitions from them begin too low, in a true metal by some tenths of an eV.", "The lowest plasmon is taken as the first energy at which ε₁ rises through zero with an ε₂ under 2, or under 5 if that zero is sharp."], "structure": {"cell": {"a": 4.729, "b": 14.115, "c": 4.71, "beta": 107.69}, "sites": [["Ta", "4e", 0, 0.1473, 0.25], ["Pt", "4e", 0, 0.556, 0.25], ["Pt", "4e", 0, 0.7496, 0.25], ["Pt", "4e", 0, 0.9457, 0.25], ["Cu", "4e", 0, 0.3524, 0.25]], "relaxed_in": "r²SCAN", "starting_structure": "a calculated one from the Alexandria database"}, "values": {"unscreened_plasma_energy_of_free_electrons_eV": 3.66, "least_unscreened_plasma_energy_over_polarisations_eV": 2.8, "polarisation_of_plasmon_and_onset": "in the direction in which the crystal conducts best", "lowest_plasmon_eV": null, "interband_onset_eV": null, "reflectance_percent": {"450 nm": 52, "550 nm": 55, "633 nm": 56, "650 nm": 56}, "permittivity_at_633_nm": {"ε1": 6.8, "ε2": 27}, "dip_in_reflectance": {"wavelength_nm": 410, "reflectance_percent": 50}, "interband_ε2": {"0.5 eV": 68, "0.75 eV": 46, "1 eV": 33, "1.25 eV": 28, "1.5 eV": 25, "2 eV": 27, "3 eV": 19, "5 eV": 10}, "colour_CIELAB": {"L*": 79, "a*": -1, "b*": 3, "C*": 3}, "sunlight_absorbed_by_an_opaque_piece_percent": 43, "daylight_through_a_10_nm_film_percent": 17, "width_of_hyperbolic_range_eV": 0.0, "absorption_of_a_small_sphere_in_water_um2_per_um3": {"400 to 700 nm": 11, "700 to 1350 nm": 4.4}, "mean_interband_ε2_from_800_to_2500_nm": 38}, "ground_state": {"method": "r²SCAN", "program": "dft", "energy_above_hull_meV_per_atom": 63, "magnetic_order": "none"}, "notes_on_the_results": {"notes": ["The free electrons' plasma energy is 3.66 eV (4.1 nearly perpendicular to the ab plane, 4.0 at 6° from a and 2.8 along b). The plasmon is given for light polarised in the direction in which the crystal conducts best. That polarisation's ε₁ first rises through zero at 1.03 eV, but with an ε₂ of 31 that is too damped to count as a plasmon. That polarisation has no plasmon up to 24 eV.", "For light polarised in the direction in which the crystal conducts best, the ε₂ of the transitions between bands is already over 1 at 0.3 eV, the lowest energy that is looked at, so no onset is given.", "At 633 nm, depending on the polarisation, the reflectance runs from 51 to 59%, a contrast of 8 points.", "The absorption of a small sphere of it in water has no strong, clear peak between 0.5 and 5 eV, but rises to 52 μm² per μm³ by 5 eV. The sphere's plasmon needs ε₁ near −3.5 and a small ε₂.", "From 0.86 eV to 1.32 eV, ε₁ is negative for one polarisation and positive for another, and that is the widest of several such stretches. But to count as hyperbolic it has to be larger in size than ε₂ in both, and no such range is 0.05 eV wide. Within that stretch it comes nearest at 0.95 eV, where ε is −5.3 + 37i at 12° from c and 5.2 + 35i at 30° from a."]}, "run_times": {"this_property": ["r²SCAN single point with independent-particle optics (10 atoms, 450 k-points, 173 bands, k·p interpolation between the k-points): 2.1 min on 16 vCPUs (Intel Xeon)."]}}